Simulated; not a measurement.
{"formula": "Ti4Fe5Al", "space_group": "P4/mmm", "property": "surface energy and work function", "of": {"face": "(1 0 0)", "terminations": ["Ti4Al, with 5 Fe at 1.46 Å beneath it as cut", "5 Fe, with Ti4Al at 1.46 Å beneath it as cut"]}, "method": {"name": "r²SCAN on a slab", "program": "dft", "known_error": "In our r²SCAN tests, work functions were 0.2 eV too low on average and up to 0.7 (37 faces of 16 crystals), and five elements' mean surface energies within 21% of measurement; compounds' are untested."}, "notes": ["The slab has no spin, so any moment that Fe would take up at the face is left out.", "The surface stress is rough: in our test on one face of a metal, it went from 0.8 to 1.9 N/m with the mesh and the thickness.", "The slab's two sides differ, so its energy and stress are their means, and any pair of numbers is in the order of the terminations.", "The slab is bare and stoichiometric. A learned potential (PET-OMat) chose its cut and starting positions, from which r²SCAN relaxed it, with its middle held. A reconstruction may have been missed, and no other thickness was tried.", "The remaining notes are on the crystal's structure and ground state.", "r²SCAN puts the magnetic metals Cr, Fe and Co too low in energy beside many of their compounds, so one that has been made can seem unstable, most of all where that element is among its competing phases."], "structure": {"cell": {"a": 2.924, "c": 14.538}, "sites": [["Ti", "2g", 0, 0, 0.102], ["Ti", "2g", 0, 0, 0.306], ["Fe", "1c", 0.5, 0.5, 0], ["Fe", "2h", 0.5, 0.5, 0.2003], ["Fe", "2h", 0.5, 0.5, 0.4005], ["Al", "1b", 0, 0, 0.5]], "relaxed_in": "r²SCAN", "starting_structure": "a calculated one from the Alexandria database", "slab": {"atoms": 40, "thickness_A": 11.7, "surface_cell": {"a": 2.92, "b": 14.54, "gamma": 90.0}}}, "values": {"mean_surface_energy_J_per_m2": 3.43, "work_function_eV": [4.02, 4.02], "mean_tensile_surface_stress_averaged_over_directions_N_per_m": 2.4, "outer_atoms_move_out_from_slab_middle_A": [{"Ti": -0.02, "Al": -0.1}, {"Fe": -0.15}]}, "ground_state": {"method": "r²SCAN", "program": "dft", "energy_above_hull_meV_per_atom": 50, "magnetic_order": "none"}, "notes_on_the_results": {"notes": ["The cut breaks 37.6 Ti–Fe (2.48 to 2.58 Å), 11.8 Fe–Fe (2.92 Å), 9.4 Fe–Al (2.52 Å), 9.4 Ti–Ti (2.92 Å) and 2.4 Al–Al (2.92 Å) bonds per nm², for the two new faces together."]}, "run_times": {"this_property": ["The learned potential PET-OMat, first guess at the structure, which DFT may not use (10 atoms): 6 s on 4 vCPUs (AMD EPYC).", "The learned potential PET-OMat, screening and relaxations of candidate slabs, 4 runs (at most 112 atoms): from 26 s (1 face) to 3.5 min (15 faces) on 16 vCPUs (AMD EPYC), summing to 5.5 min.", "r²SCAN relaxation in a fixed cell, 3 runs (cell with vacuum): from 27 s (10 atoms, 169 k-points, 6 steps) to 3.5 min (40 atoms, 39 k-points, 11 steps) on 16 vCPUs (Intel Xeon), summing to 6.5 min.", "r²SCAN single point (10 atoms, 361 k-points, cell with vacuum): 39 s on 4 vCPUs (Intel Xeon).", "r²SCAN single point, 5 runs: from 20 s (10 atoms, 1,805 k-points) to 2.4 min (40 atoms, 76 k-points, cell with vacuum) on 16 vCPUs, summing to 4.6 min.", "Together these used 4.5 vCPU-hours.", "These runs were for 3 cuts of its faces together."]}}